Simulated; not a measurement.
{"formula": "Ag2CrO4", "space_group": "Pnma", "property": "an insulator's optical gap, which is its quasiparticle gap less the exciton's binding", "method": {"name": "G₀W₀ with the Bethe–Salpeter equation, starting from the crystal as relaxed in r²SCAN", "program": "dft", "as_run": ["Optical gap by G₀W₀ and the Bethe–Salpeter equation, in the DFT code, from r²SCAN's states on its structure from r²SCAN. Spin–orbit coupling, phonons and the ions' screening are left out."], "by_quantity": ["optical gap: G₀W₀ and the Bethe–Salpeter equation, for the lowest exciton, which may be dark or indirect; estimated for the indirect exciton, with the direct one at 1.97 eV"], "in_general": "The lowest singlet exciton's binding energy is taken off G₀W₀'s gap from r²SCAN. Spin–orbit coupling, phonons and the ions' screening are left out. The result missed 45 measured optical gaps above 3 eV by 0.4 eV on average, against HSE06's 0.8. It averaged 0.3 eV too low above 5 eV. Those tests extrapolated the basis, where this calculation takes the DFT code's correction for it, and their errors needn't hold where compact d or f levels form a band edge. The DFT code calculates the quasiparticle levels and solves the equation. Our own scripts extrapolate both in k-points, apply the DFT code's correction for the incomplete basis, subtract the binding from the gap, and use the Wannier–Mott formula for an exciton that is too wide.", "caveats": ["No parameter was fitted to measurement, but r²SCAN is G₀W₀'s usual start here because it came nearest to measured gaps in tests, which may have included this crystal."]}, "notes": ["Optical gap by G₀W₀ and the Bethe–Salpeter equation, in the DFT code, from r²SCAN's states on its structure from r²SCAN. Spin–orbit coupling, phonons and the ions' screening are left out."], "caution": "Some of these results are doubtful; see the notes after them.", "structure": {"cell": {"a": 10.028, "b": 6.942, "c": 5.51}, "sites": [["Ag", "4a", 0, 0, 0], ["Ag", "4c", 0.1355, 0.25, 0.5086], ["Cr", "4c", 0.3176, 0.25, 0.0223], ["O", "4c", 0.1534, 0.25, 0.0782], ["O", "4c", 0.3496, 0.25, 0.729], ["O", "8d", 0.1152, 0.5566, 0.6482]], "relaxed_in": "r²SCAN", "starting_structure": "a measured one from the Crystallography Open Database"}, "values": {"optical_gap_by_G₀W₀_and_the_Bethe–Salpeter_equation_in_eV": "1.92 (estimated for the indirect exciton, with the direct one at 1.97 eV)", "energy_of_the_lowest_direct_exciton_by_G₀W₀_and_the_Bethe–Salpeter_equation_in_eV": 1.97, "excess_of_the_least_direct_gap_over_the_band_gap_by_G₀W₀_before_the_exciton_in_eV": 0.05, "binding_energy_of_the_exciton_that_the_optical_gap_counts_in_eV": 0.55, "band_gap_by_G₀W₀_before_the_exciton_in_eV": 2.47, "is_found_to_have_a_dark_or_weak_lowest_exciton_with_no_bright_line_within_0.4_eV_(counted_as_no_if_its_brightness_isn't_calculated)": false}, "notes_on_the_results": {"notes": ["Band gap by G₀W₀: 2.47 eV, indirect, from Γ to a point near k = (0, 0, 0.36). The least direct gap is 2.52 eV, at a point near k = (0, 0, 0.34). Other k-points, in another valley or along a flat band, lie so near an edge in energy that whether the gap is direct is too close to tell. Taken at face value, the valence band is 0.03 eV lower at a point near k = (0, 0, 0.24) than at Γ, and the conduction band is 0.02 eV higher at the zone-boundary point k = (0, 0.5, 0.5) than at a point near k = (0, 0, 0.36). In r²SCAN the conduction-band bottom is at the zone-boundary point k = (0, 0.5, 0.5), where G₀W₀'s band is too near its own bottom to tell which is lower. Here k is in the reciprocal axes of the conventional cell.", "On r²SCAN's bands, all moved by one shift, the equation binds the lowest singlet exciton by 0.54 eV below the least direct gap, with an electronic permittivity of 5.94 in the random-phase approximation, after numerical corrections to the 0.51 and 0.51 eV that meshes of 24 and 64 k-points give. On G₀W₀'s own levels, by a run on a coarse mesh, that becomes 0.55 eV.", "The lowest singlet is bright.", "Optical gap: 1.92 eV, with a numerical error of about 0.25 eV. That error's share from the basis isn't measured for this crystal, but is taken as 40% of G₀W₀'s correction for it, and at least 0.25 eV. The optical gap is an estimate of the indirect exciton's energy. Only the direct exciton is calculated, which lies at 1.97 eV, and the indirect one is taken to be bound as strongly. A compact exciton gains less from an indirect gap, so the real edge may lie somewhat higher. Light makes an indirect exciton only with a phonon, so absorption begins weakly.", "The compact d levels of Ag and Cr converge very slowly with the basis in GW, so where they form a band edge, the gap rests on the DFT code's correction for that basis, and may be off by a few tenths of an eV. But its accuracy isn't established for Cr, where the error may be larger."], "on_the_method": {"caveats": ["The optical gap is an estimate of the indirect exciton's energy.", "The compact d levels of Ag and Cr converge very slowly with the basis in GW, so where they form a band edge, the gap rests on the DFT code's correction for that basis, and may be off by a few tenths of an eV. But its accuracy isn't established for Cr, where the error may be larger."], "uncertainty_of_the_calculation": {"optical gap": "0.25 eV"}}}, "run_times": {"this_calculation": ["G₀W₀@r²SCAN quasiparticle energies with their ground state (28 atoms, 8 k-points, 1,023 bands, 100 eV screening cutoff): 76 s on 4 vCPUs (AMD EPYC).", "G₀W₀@r²SCAN quasiparticle energies with their ground state (28 atoms, 16 k-points, 1,023 bands, 100 eV screening cutoff): 71 s on 16 vCPUs (AMD EPYC).", "G₀W₀@r²SCAN quasiparticle energies without the basis correction, with their ground state (28 atoms, 16 k-points, 1,023 bands, 100 eV screening cutoff): 2.7 min on 16 vCPUs (Intel Xeon).", "G₀W₀@r²SCAN quasiparticle energies with the basis correction, with their ground state (28 atoms, 16 k-points, 688 bands, 101 eV screening cutoff): 2.7 min on 16 vCPUs (Intel Xeon).", "r²SCAN single point with band energies (28 atoms, 24 k-points, bands at 2 k-points): 12 s on 4 vCPUs (AMD EPYC).", "r²SCAN single point with band energies, 3 runs (28 atoms, 108 k-points): from 11 s (bands at 12 k-points) to 25 s (bands at 53 k-points) on 16 vCPUs, summing to 51 s.", "r²SCAN DFPT permittivity and Born charges with their ground state (28 atoms, 72 k-points, 192-point k-mesh for the field's response in a reduced basis): 14 min on 16 vCPUs (Intel Xeon).", "BSE@r²SCAN singlet and triplet excitons with their ground state and RPA screening, 4 runs (28 atoms, 29 valence and 12 conduction bands, 308 empty bands in the screening, 50 eV screening cutoff): from 56 s (18 k-points) to 9.9 min (64 k-points) on 16 vCPUs, summing to 16 min.", "BSE@r²SCAN singlet and triplet excitons with their ground state and RPA screening (28 atoms, 18 k-points, 69 valence and 36 conduction bands, 1,005 empty bands in the screening, 110 eV screening cutoff): 8.5 min on 32 vCPUs (Intel Xeon).", "BSE@G₀W₀@r²SCAN singlet exciton with its quasiparticle energies and ground state (28 atoms, 24 k-points, 29 valence and 12 conduction bands, 871 empty bands in the screening, 100 eV screening cutoff): 20 min on 16 vCPUs (AMD EPYC).", "Together these used 20 vCPU-hours."]}}